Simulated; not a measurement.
{"material": "amorphous Sr₀.₆Sm₀.₄O₁.₂ on GaN", "family": "amorphous insulators on GaN and silicon carbide", "design": {"channel": "GaN", "host": "Sr", "guest": "Sm", "share": 0.4, "nitrogen": 0}, "what": "one periodic stack of amorphous Sr₀.₆Sm₀.₄O₁.₂ and GaN(0001), with two interfaces", "formula": "Ga120Sm18Sr27H18N120O63", "method": "Quenched from the melt with the learned potential PET-MAD, and partly relaxed in r²SCAN (our DFT code) with the channel's inner planes held. The barriers use this stack's line-up, HSE06 edges for the channel, and dielectric-dependent PBE0 edges for the vibrating glass. The channel is two mirrored halves, whose backs are capped with hydrogen and face each other across a gap.", "check_against_measurements": {"summary": "Barriers for holes were compared with 18 photoemission values from three groups, mostly of simple oxides on GaN. A change of insulator within one group's values was 0.63 eV off, against 1.03 eV for predicting no change, but among the metal oxides alone it was hardly better than predicting no change. Barriers for electrons failed the same check (1.6 eV off, no better than no change), and oxynitrides, the interface's own dipole and the other properties are unchecked.", "properties": {"barrier for holes": {"bar": "missed, with an error in a change of 0.63 eV, where 0.5 was allowed and predicting no change gives 1.03", "least_change_taken_as_resolved": "0.65 eV"}}, "failed": {"barrier for electrons": "an error in a change of 1.63 eV, against a bar of 0.50 and 1.60 for predicting no change"}}, "known_limit": "Against 12 measured cases on GaN and SiC, ten of this method's conduction edges were within about 0.8 eV, as often high as low. MgO's was about 3 eV too low, and that of an oxide of Al and Ti 1.5 eV too high. So a change in the barrier for electrons between insulators was no better than predicting none. Where our DFT code holds a lanthanide's 4f shell in the core, it uses pslibrary's PAW files with an added f projector. That projector was set by agreement with VASP, so a repeat in VASP isn't wholly independent.", "caveats": ["The learned potential treated Sm as Y. DFT has Sm with its 4f shell in the core, so the edges leave out any 4f levels.", "By our own rule, a cell is partly crystallised if its cations' strongest Bragg peak is over half a perfect crystal's. Glassy ones have 0.15 to 0.4 of it, and some lie between.", "The hybrid's gaps of these glasses can miss those of real films by about 2 eV either way. Silica's is 9.9 eV against a measured 8.9 (Afanas'ev and Stesmans, 2000), and MgO's barriers on GaN are 2.3 eV for holes and 0.1 for electrons, against a measured 1.2 and 2.8 (Supardan and colleagues, 2019)."], "quench_ps": 13.8, "partly_crystallised": false, "strongest_bragg_peak_of_the_cations": 0.324, "barriers_ev": {"electrons": 1.139, "holes": 0.336}, "r2scan_gap_at_one_k_point_ev": 1.918, "largest_force_left_ev_angstrom": 0.437, "structure_from_learned_potential": {"lattice_angstrom": [[9.567, 5.524, 0.0], [-9.567, 5.524, 0.0], [0.0, 0.0, 49.253]], "sites_fractional": [["Ga", 0.0153, 0.4995, 0.5716], ["Ga", 0.1715, 0.8388, 0.5709], ["Ga", 0.9914, 0.9974, 0.5713], ["Ga", 0.1732, 0.3318, 0.575], ["Ga", 0.3329, 0.6693, 0.5594], ["Ga", 0.3358, 0.165, 0.5722], ["Ga", 0.509, 0.5028, 0.5715], ["Ga", 0.6602, 0.8219, 0.5693], ["Ga", 0.5053, 0.0044, 0.5719], ["Ga", 0.6701, 0.3351, 0.5598], ["Ga", 0.8416, 0.6613, 0.5705], ["Ga", 0.838, 0.1774, 0.5709], ["N", 0.1667, 0.6723, 0.5552], ["N", 0.3388, 0.0022, 0.5574], ["N", 0.167, 0.1648, 0.5588], ["N", 0.3379, 0.5012, 0.5582], ["N", 0.5014, 0.8373, 0.5555], ["N", 0.4997, 0.3328, 0.5565], ["N", 0.6745, 0.6623, 0.5564], ["N", 0.826, 0.0001, 0.558], ["N", 0.6689, 0.1669, 0.5555], ["N", 0.8449, 0.497, 0.5561], ["N", 0.0017, 0.8344, 0.5575], ["N", 0.0113, 0.3336, 0.5573], ["Ga", 0.1636, 0.6677, 0.5157], ["Ga", 0.3341, 0.0004, 0.5178], ["Ga", 0.1661, 0.1663, 0.5185], ["Ga", 0.3329, 0.4961, 0.5169], ["Ga", 0.5031, 0.8369, 0.5158], ["Ga", 0.4968, 0.3325, 0.5163], ["Ga", 0.6679, 0.6659, 0.5172], ["Ga", 0.8331, 0.0005, 0.5179], ["Ga", 0.6671, 0.1638, 0.5159], ["Ga", 0.8375, 0.5026, 0.516], ["Ga", 0.0004, 0.8343, 0.5177], ["Ga", 0.0021, 0.3333, 0.5179], ["N", 0.0, 0.5, 0.5039], ["N", 0.1667, 0.8333, 0.5039], ["N", 0.0, 0.0, 0.5039], ["N", 0.1667, 0.3333, 0.5039], ["N", 0.3333, 0.6667, 0.5039], ["N", 0.3333, 0.1667, 0.5039], ["N", 0.5, 0.5, 0.5039], ["N", 0.6667, 0.8333, 0.5039], ["N", 0.5, 0.0, 0.5039], ["N", 0.6667, 0.3333, 0.5039], ["N", 0.8333, 0.6667, 0.5039], ["N", 0.8333, 0.1667, 0.5039], ["Ga", 0.0, 0.5, 0.4642], ["Ga", 0.1667, 0.8333, 0.4642], ["Ga", 0.0, 0.0, 0.4642], ["Ga", 0.1667, 0.3333, 0.4642], ["Ga", 0.3333, 0.6667, 0.4642], ["Ga", 0.3333, 0.1667, 0.4642], ["Ga", 0.5, 0.5, 0.4642], ["Ga", 0.6667, 0.8333, 0.4642], ["Ga", 0.5, 0.0, 0.4642], ["Ga", 0.6667, 0.3333, 0.4642], ["Ga", 0.8333, 0.6667, 0.4642], ["Ga", 0.8333, 0.1667, 0.4642], ["N", 0.1667, 0.6667, 0.4512], ["N", 0.3333, 1.0, 0.4512], ["N", 0.1667, 0.1667, 0.4512], ["N", 0.3333, 0.5, 0.4512], ["N", 0.5, 0.8333, 0.4512], ["N", 0.5, 0.3333, 0.4512], ["N", 0.6667, 0.6667, 0.4512], ["N", 0.8333, 1.0, 0.4512], ["N", 0.6667, 0.1667, 0.4512], ["N", 0.8333, 0.5, 0.4512], ["N", 0.0, 0.8333, 0.4512], ["N", 1.0, 0.3333, 0.4512], ["Ga", 0.1667, 0.6667, 0.4115], ["Ga", 0.3333, 1.0, 0.4115], ["Ga", 0.1667, 0.1667, 0.4115], ["Ga", 0.3333, 0.5, 0.4115], ["Ga", 0.5, 0.8333, 0.4115], ["Ga", 0.5, 0.3333, 0.4115], ["Ga", 0.6667, 0.6667, 0.4115], ["Ga", 0.8333, 1.0, 0.4115], ["Ga", 0.6667, 0.1667, 0.4115], ["Ga", 0.8333, 0.5, 0.4115], ["Ga", 0.0, 0.8333, 0.4115], ["Ga", 1.0, 0.3333, 0.4115], ["N", 0.0, 0.5, 0.3985], ["N", 0.1667, 0.8333, 0.3985], ["N", 0.0, 0.0, 0.3985], ["N", 0.1667, 0.3333, 0.3985], ["N", 0.3333, 0.6667, 0.3985], ["N", 0.3333, 0.1667, 0.3985], ["N", 0.5, 0.5, 0.3985], ["N", 0.6667, 0.8333, 0.3985], ["N", 0.5, 0.0, 0.3985], ["N", 0.6667, 0.3333, 0.3985], ["N", 0.8333, 0.6667, 0.3985], ["N", 0.8333, 0.1667, 0.3985], ["Ga", 0.0, 0.5, 0.3587], ["Ga", 0.1667, 0.8333, 0.3587], ["Ga", 0.0, 0.0, 0.3587], ["Ga", 0.1667, 0.3333, 0.3587], ["Ga", 0.3333, 0.6667, 0.3587], ["Ga", 0.3333, 0.1667, 0.3587], ["Ga", 0.5, 0.5, 0.3587], ["Ga", 0.6667, 0.8333, 0.3587], ["Ga", 0.5, 0.0, 0.3587], ["Ga", 0.6667, 0.3333, 0.3587], ["Ga", 0.8333, 0.6667, 0.3587], ["Ga", 0.8333, 0.1667, 0.3587], ["N", 0.1667, 0.6667, 0.3457], ["N", 0.3333, 1.0, 0.3457], ["N", 0.1667, 0.1667, 0.3457], ["N", 0.3333, 0.5, 0.3457], ["N", 0.5, 0.8333, 0.3457], ["N", 0.5, 0.3333, 0.3457], ["N", 0.6667, 0.6667, 0.3457], ["N", 0.8333, 1.0, 0.3457], ["N", 0.6667, 0.1667, 0.3457], ["N", 0.8333, 0.5, 0.3457], ["N", 0.0, 0.8333, 0.3457], ["N", 1.0, 0.3333, 0.3457], ["H", 0.3333, 1.0, 0.325], ["H", 0.1667, 0.1667, 0.325], ["H", 0.3333, 0.5, 0.325], ["H", 0.5, 0.8333, 0.325], ["H", 0.6667, 0.6667, 0.325], ["H", 0.6667, 0.1667, 0.325], ["H", 0.8333, 0.5, 0.325], ["H", 0.0, 0.8333, 0.325], ["H", 1.0, 0.3333, 0.325], ["Ga", 0.0107, 0.5027, 0.9982], ["Ga", 0.1621, 0.839, 0.9975], ["Ga", 0.0005, 0.9991, 0.0074], ["Ga", 0.1581, 0.3204, 0.9967], ["Ga", 0.335, 0.6682, 0.0091], ["Ga", 0.3451, 0.1689, 0.9966], ["Ga", 0.4969, 0.5061, 0.9976], ["Ga", 0.679, 0.8345, 0.998], ["Ga", 0.492, 0.9881, 0.998], ["Ga", 0.6662, 0.3331, 0.0079], ["Ga", 0.826, 0.6563, 0.9979], ["Ga", 0.8275, 0.171, 0.9977], ["N", 0.169, 0.6752, 0.0134], ["N", 0.3321, 0.9986, 0.0121], ["N", 0.1742, 0.1639, 0.0125], ["N", 0.3237, 0.4925, 0.0127], ["N", 0.5094, 0.8316, 0.0136], ["N", 0.5012, 0.3412, 0.0129], ["N", 0.666, 0.6649, 0.0127], ["N", 0.8358, 0.0078, 0.0131], ["N", 0.6565, 0.1594, 0.0134], ["N", 0.84, 0.4975, 0.0132], ["N", 0.9906, 0.8257, 0.0133], ["N", 0.9986, 0.3312, 0.012], ["Ga", 0.1646, 0.6679, 0.0533], ["Ga", 0.3331, 1.0, 0.0516], ["Ga", 0.1699, 0.1685, 0.0527], ["Ga", 0.3321, 0.4963, 0.0529], ["Ga", 0.5039, 0.8358, 0.0534], ["Ga", 0.4978, 0.3342, 0.053], ["Ga", 0.6666, 0.6665, 0.0519], ["Ga", 0.8318, 0.0011, 0.0531], ["Ga", 0.6655, 0.1637, 0.0532], ["Ga", 0.8363, 0.5019, 0.0532], ["Ga", 0.9989, 0.8305, 0.0531], ["Ga", 1.0, 0.3329, 0.0516], ["N", 0.0, 0.5, 0.0657], ["N", 0.1667, 0.8333, 0.0657], ["N", 0.0, 0.0, 0.0657], ["N", 0.1667, 0.3333, 0.0657], ["N", 0.3333, 0.6667, 0.0657], ["N", 0.3333, 0.1667, 0.0657], ["N", 0.5, 0.5, 0.0657], ["N", 0.6667, 0.8333, 0.0657], ["N", 0.5, 0.0, 0.0657], ["N", 0.6667, 0.3333, 0.0657], ["N", 0.8333, 0.6667, 0.0657], ["N", 0.8333, 0.1667, 0.0657], ["Ga", 0.0, 0.5, 0.1055], ["Ga", 0.1667, 0.8333, 0.1055], ["Ga", 0.0, 0.0, 0.1055], ["Ga", 0.1667, 0.3333, 0.1055], ["Ga", 0.3333, 0.6667, 0.1055], ["Ga", 0.3333, 0.1667, 0.1055], ["Ga", 0.5, 0.5, 0.1055], ["Ga", 0.6667, 0.8333, 0.1055], ["Ga", 0.5, 0.0, 0.1055], ["Ga", 0.6667, 0.3333, 0.1055], ["Ga", 0.8333, 0.6667, 0.1055], ["Ga", 0.8333, 0.1667, 0.1055], ["N", 0.1667, 0.6667, 0.1185], ["N", 0.3333, 1.0, 0.1185], ["N", 0.1667, 0.1667, 0.1185], ["N", 0.3333, 0.5, 0.1185], ["N", 0.5, 0.8333, 0.1185], ["N", 0.5, 0.3333, 0.1185], ["N", 0.6667, 0.6667, 0.1185], ["N", 0.8333, 1.0, 0.1185], ["N", 0.6667, 0.1667, 0.1185], ["N", 0.8333, 0.5, 0.1185], ["N", 0.0, 0.8333, 0.1185], ["N", 1.0, 0.3333, 0.1185], ["Ga", 0.1667, 0.6667, 0.1582], ["Ga", 0.3333, 1.0, 0.1582], ["Ga", 0.1667, 0.1667, 0.1582], ["Ga", 0.3333, 0.5, 0.1582], ["Ga", 0.5, 0.8333, 0.1582], ["Ga", 0.5, 0.3333, 0.1582], ["Ga", 0.6667, 0.6667, 0.1582], ["Ga", 0.8333, 1.0, 0.1582], ["Ga", 0.6667, 0.1667, 0.1582], ["Ga", 0.8333, 0.5, 0.1582], ["Ga", 0.0, 0.8333, 0.1582], ["Ga", 1.0, 0.3333, 0.1582], ["N", 0.0, 0.5, 0.1712], ["N", 0.1667, 0.8333, 0.1712], ["N", 0.0, 0.0, 0.1712], ["N", 0.1667, 0.3333, 0.1712], ["N", 0.3333, 0.6667, 0.1712], ["N", 0.3333, 0.1667, 0.1712], ["N", 0.5, 0.5, 0.1712], ["N", 0.6667, 0.8333, 0.1712], ["N", 0.5, 0.0, 0.1712], ["N", 0.6667, 0.3333, 0.1712], ["N", 0.8333, 0.6667, 0.1712], ["N", 0.8333, 0.1667, 0.1712], ["Ga", 0.0, 0.5, 0.2109], ["Ga", 0.1667, 0.8333, 0.2109], ["Ga", 0.0, 0.0, 0.2109], ["Ga", 0.1667, 0.3333, 0.2109], ["Ga", 0.3333, 0.6667, 0.2109], ["Ga", 0.3333, 0.1667, 0.2109], ["Ga", 0.5, 0.5, 0.2109], ["Ga", 0.6667, 0.8333, 0.2109], ["Ga", 0.5, 0.0, 0.2109], ["Ga", 0.6667, 0.3333, 0.2109], ["Ga", 0.8333, 0.6667, 0.2109], ["Ga", 0.8333, 0.1667, 0.2109], ["N", 0.1667, 0.6667, 0.2239], ["N", 0.3333, 1.0, 0.2239], ["N", 0.1667, 0.1667, 0.2239], ["N", 0.3333, 0.5, 0.2239], ["N", 0.5, 0.8333, 0.2239], ["N", 0.5, 0.3333, 0.2239], ["N", 0.6667, 0.6667, 0.2239], ["N", 0.8333, 1.0, 0.2239], ["N", 0.6667, 0.1667, 0.2239], ["N", 0.8333, 0.5, 0.2239], ["N", 0.0, 0.8333, 0.2239], ["N", 1.0, 0.3333, 0.2239], ["H", 0.3333, 1.0, 0.2446], ["H", 0.1667, 0.1667, 0.2446], ["H", 0.3333, 0.5, 0.2446], ["H", 0.5, 0.8333, 0.2446], ["H", 0.6667, 0.6667, 0.2446], ["H", 0.6667, 0.1667, 0.2446], ["H", 0.8333, 0.5, 0.2446], ["H", 0.0, 0.8333, 0.2446], ["H", 1.0, 0.3333, 0.2446], ["O", 0.847, 0.0867, 0.9089], ["Sm", 0.1333, 0.9952, 0.6298], ["O", 0.192, 0.8021, 0.769], ["Sr", 0.3398, 0.329, 0.9298], ["O", 0.3417, 0.1603, 0.6094], ["O", 0.31, 0.2633, 0.7723], ["O", 0.5667, 0.9052, 0.8508], ["Sm", 0.3493, 0.6746, 0.6874], ["O", 0.5123, 0.486, 0.608], ["Sr", 0.3288, 0.9881, 0.9315], ["O", 0.541, 0.0241, 0.6078], ["O", 0.6021, 0.4421, 0.6593], ["O", 0.8944, 0.4432, 0.6554], ["O", 0.6076, 0.7695, 0.6042], ["Sm", 0.3843, 0.3359, 0.6391], ["O", 0.9257, 0.557, 0.7966], ["O", 0.2513, 0.7332, 0.835], ["O", 0.7949, 0.5999, 0.9627], ["Sr", 0.1293, 0.2496, 0.8739], ["Sr", 0.0691, 0.8547, 0.878], ["O", 0.1892, 0.7633, 0.9079], ["O", 0.8718, 0.4546, 0.9136], ["O", 0.8684, 0.8364, 0.79], ["Sm", 0.6559, 0.0088, 0.6885], ["O", 0.7791, 0.7065, 0.7046], ["O", 0.3795, 0.9011, 0.7011], ["Sm", 0.6513, 0.9743, 0.9366], ["O", 0.2087, 0.3427, 0.6123], ["Sr", 0.3931, 0.8094, 0.7483], ["Sr", 0.6562, 0.3091, 0.9374], ["O", 0.7419, 0.8605, 0.9626], ["O", 0.5875, 0.9143, 0.7851], ["Sr", 0.0087, 0.484, 0.7597], ["O", 0.4063, 0.1952, 0.9617], ["O", 0.9105, 0.6987, 0.8427], ["O", 0.5742, 0.6582, 0.8229], ["Sr", 0.7127, 0.6662, 0.6332], ["Sr", 0.8786, 0.3426, 0.8233], ["Sm", 0.5656, 0.5467, 0.6952], ["O", 0.5827, 0.3728, 0.8072], ["O", 0.8394, 0.2211, 0.6068], ["Sr", 0.7076, 0.7807, 0.7497], ["Sr", 0.9589, 0.9512, 0.6934], ["Sm", 0.7105, 0.1221, 0.7611], ["O", 0.5714, 0.0826, 0.91], ["O", 0.2096, 0.0018, 0.8107], ["O", 0.9165, 0.1543, 0.8442], ["O", 0.4836, 0.6591, 0.7202], ["Sm", 0.6635, 0.6581, 0.9329], ["Sr", 0.0923, 0.1549, 0.8043], ["O", 0.1859, 0.5883, 0.7215], ["Sr", 0.6832, 0.298, 0.6289], ["Sm", 0.0289, 0.6429, 0.6338], ["O", 0.7204, 0.9983, 0.7294], ["Sm", 0.5704, 0.3421, 0.7599], ["O", 0.5371, 0.836, 0.661], ["Sr", 0.9844, 0.9969, 0.9347], ["O", 0.1236, 0.8564, 0.9623], ["O", 0.2827, 0.1287, 0.664], ["Sr", 0.7631, 0.9208, 0.823], ["O", 0.6007, 0.5487, 0.7682], ["O", 0.4626, 0.9213, 0.9634], ["Sm", 0.4256, 0.4524, 0.8047], ["O", 0.2232, 0.6887, 0.6553], ["Sr", 0.3544, 0.7209, 0.8807], ["O", 0.475, 0.5387, 0.9622], ["Sr", 0.7506, 0.3935, 0.6944], ["O", 0.9119, 0.2378, 0.7819], ["O", 0.9593, 0.9844, 0.6084], ["O", 0.7842, 0.1797, 0.9625], ["Sr", 0.3162, 0.6233, 0.9431], ["O", 0.3769, 0.5064, 0.6661], ["Sm", 0.4411, 0.7598, 0.8144], ["O", 0.5342, 0.7589, 0.9184], ["O", 0.4729, 0.1013, 0.7545], ["O", 0.1769, 0.8464, 0.6084], ["O", 0.0281, 0.8255, 0.6598], ["O", 0.6909, 0.2653, 0.855], ["Sr", 0.3609, 0.6165, 0.6221], ["O", 0.5, 0.3477, 0.7167], ["Sm", 0.3908, 0.1203, 0.7011], ["Sr", 0.9865, 0.3288, 0.9311], ["O", 0.1792, 0.0012, 0.7219], ["O", 0.592, 0.1603, 0.6756], ["O", 0.8869, 0.7608, 0.9126], ["Sr", 0.7374, 0.9875, 0.6252], ["O", 0.1777, 0.0891, 0.9023], ["Sr", 0.3124, 0.4521, 0.7432], ["O", 0.2235, 0.4525, 0.906], ["O", 0.2854, 0.2987, 0.8348], ["O", 0.5845, 0.4556, 0.9123], ["O", 0.1354, 0.2717, 0.9612], ["O", 0.3289, 0.5733, 0.7849], ["Sr", 0.4364, 0.1808, 0.8359], ["O", 0.0935, 0.5296, 0.6054], ["O", 0.86, 0.0767, 0.669], ["O", 0.8517, 0.6173, 0.6061], ["Sm", 0.1039, 0.7649, 0.8111], ["Sr", 0.1211, 0.7681, 0.7037], ["Sm", 0.7656, 0.621, 0.8057], ["O", 0.76, 0.3377, 0.7438], ["Sm", 0.7062, 0.0967, 0.8745], ["O", 0.0647, 0.5355, 0.9628], ["Sr", 0.3861, 0.9397, 0.6443], ["Sm", 0.255, 0.026, 0.7652], ["Sr", 0.7559, 0.4986, 0.8773], ["Sr", 0.0155, 0.3201, 0.641], ["Sm", 0.9921, 0.656, 0.9353]]}, "structure_after_r2scan": {"lattice_angstrom": [[9.567, 5.524, 0.0], [-9.567, 5.524, 0.0], [0.0, 0.0, 49.253]], "sites_fractional": [["Ga", 0.0117, 0.4992, 0.571], ["Ga", 0.1677, 0.8404, 0.5705], ["Ga", 0.986, 0.9971, 0.5706], ["Ga", 0.1703, 0.332, 0.5748], ["Ga", 0.3307, 0.6695, 0.56], ["Ga", 0.3351, 0.1652, 0.5733], ["Ga", 0.5066, 0.504, 0.5716], ["Ga", 0.6584, 0.824, 0.5689], ["Ga", 0.502, 0.0045, 0.571], ["Ga", 0.6694, 0.3359, 0.5604], ["Ga", 0.8376, 0.6616, 0.5697], ["Ga", 0.8354, 0.1786, 0.5703], ["N", 0.1652, 0.6735, 0.5553], ["N", 0.3359, 0.0033, 0.5571], ["N", 0.1655, 0.1641, 0.5591], ["N", 0.3354, 0.5011, 0.5578], ["N", 0.4986, 0.8375, 0.5552], ["N", 0.4987, 0.3335, 0.5569], ["N", 0.6715, 0.6636, 0.556], ["N", 0.8228, 0.0016, 0.5571], ["N", 0.6662, 0.1674, 0.555], ["N", 0.843, 0.4978, 0.5555], ["N", 0.9981, 0.835, 0.557], ["N", 0.0094, 0.3338, 0.5569], ["Ga", 0.1636, 0.668, 0.516], ["Ga", 0.3337, 0.0008, 0.5179], ["Ga", 0.1662, 0.1662, 0.5189], ["Ga", 0.3327, 0.4963, 0.5172], ["Ga", 0.5024, 0.8367, 0.5159], ["Ga", 0.4965, 0.3325, 0.5168], ["Ga", 0.6675, 0.6661, 0.5172], ["Ga", 0.8325, 0.0007, 0.5177], ["Ga", 0.6668, 0.1642, 0.516], ["Ga", 0.8371, 0.5023, 0.5161], ["Ga", 0.9999, 0.8344, 0.5176], ["Ga", 0.002, 0.3332, 0.5178], ["N", 0.0, 0.5, 0.5039], ["N", 0.1667, 0.8333, 0.5039], ["N", 0.0, 0.0, 0.5039], ["N", 0.1667, 0.3333, 0.5039], ["N", 0.3333, 0.6667, 0.5039], ["N", 0.3333, 0.1667, 0.5039], ["N", 0.5, 0.5, 0.5039], ["N", 0.6667, 0.8333, 0.5039], ["N", 0.5, 0.0, 0.5039], ["N", 0.6667, 0.3333, 0.5039], ["N", 0.8333, 0.6667, 0.5039], ["N", 0.8333, 0.1667, 0.5039], ["Ga", 0.0, 0.5, 0.4642], ["Ga", 0.1667, 0.8333, 0.4642], ["Ga", 0.0, 0.0, 0.4642], ["Ga", 0.1667, 0.3333, 0.4642], ["Ga", 0.3333, 0.6667, 0.4642], ["Ga", 0.3333, 0.1667, 0.4642], ["Ga", 0.5, 0.5, 0.4642], ["Ga", 0.6667, 0.8333, 0.4642], ["Ga", 0.5, 0.0, 0.4642], ["Ga", 0.6667, 0.3333, 0.4642], ["Ga", 0.8333, 0.6667, 0.4642], ["Ga", 0.8333, 0.1667, 0.4642], ["N", 0.1667, 0.6667, 0.4512], ["N", 0.3333, 1.0, 0.4512], ["N", 0.1667, 0.1667, 0.4512], ["N", 0.3333, 0.5, 0.4512], ["N", 0.5, 0.8333, 0.4512], ["N", 0.5, 0.3333, 0.4512], ["N", 0.6667, 0.6667, 0.4512], ["N", 0.8333, 1.0, 0.4512], ["N", 0.6667, 0.1667, 0.4512], ["N", 0.8333, 0.5, 0.4512], ["N", 0.0, 0.8333, 0.4512], ["N", 1.0, 0.3333, 0.4512], ["Ga", 0.1667, 0.6667, 0.4115], ["Ga", 0.3333, 1.0, 0.4115], ["Ga", 0.1667, 0.1667, 0.4115], ["Ga", 0.3333, 0.5, 0.4115], ["Ga", 0.5, 0.8333, 0.4115], ["Ga", 0.5, 0.3333, 0.4115], ["Ga", 0.6667, 0.6667, 0.4115], ["Ga", 0.8333, 1.0, 0.4115], ["Ga", 0.6667, 0.1667, 0.4115], ["Ga", 0.8333, 0.5, 0.4115], ["Ga", 0.0, 0.8333, 0.4115], ["Ga", 1.0, 0.3333, 0.4115], ["N", 0.0, 0.5, 0.3985], ["N", 0.1667, 0.8333, 0.3985], ["N", 0.0, 0.0, 0.3985], ["N", 0.1667, 0.3333, 0.3985], ["N", 0.3333, 0.6667, 0.3985], ["N", 0.3333, 0.1667, 0.3985], ["N", 0.5, 0.5, 0.3985], ["N", 0.6667, 0.8333, 0.3985], ["N", 0.5, 0.0, 0.3985], ["N", 0.6667, 0.3333, 0.3985], ["N", 0.8333, 0.6667, 0.3985], ["N", 0.8333, 0.1667, 0.3985], ["Ga", 0.0, 0.5, 0.3587], ["Ga", 0.1667, 0.8333, 0.3587], ["Ga", 0.0, 0.0, 0.3587], ["Ga", 0.1667, 0.3333, 0.3587], ["Ga", 0.3333, 0.6667, 0.3587], ["Ga", 0.3333, 0.1667, 0.3587], ["Ga", 0.5, 0.5, 0.3587], ["Ga", 0.6667, 0.8333, 0.3587], ["Ga", 0.5, 0.0, 0.3587], ["Ga", 0.6667, 0.3333, 0.3587], ["Ga", 0.8333, 0.6667, 0.3587], ["Ga", 0.8333, 0.1667, 0.3587], ["N", 0.1667, 0.6667, 0.3457], ["N", 0.3333, 1.0, 0.3457], ["N", 0.1667, 0.1667, 0.3457], ["N", 0.3333, 0.5, 0.3457], ["N", 0.5, 0.8333, 0.3457], ["N", 0.5, 0.3333, 0.3457], ["N", 0.6667, 0.6667, 0.3457], ["N", 0.8333, 1.0, 0.3457], ["N", 0.6667, 0.1667, 0.3457], ["N", 0.8333, 0.5, 0.3457], ["N", 0.0, 0.8333, 0.3457], ["N", 1.0, 0.3333, 0.3457], ["H", 0.3333, 1.0, 0.325], ["H", 0.1667, 0.1667, 0.325], ["H", 0.3333, 0.5, 0.325], ["H", 0.5, 0.8333, 0.325], ["H", 0.6667, 0.6667, 0.325], ["H", 0.6667, 0.1667, 0.325], ["H", 0.8333, 0.5, 0.325], ["H", 0.0, 0.8333, 0.325], ["H", 1.0, 0.3333, 0.325], ["Ga", 0.0097, 0.5034, 0.9987], ["Ga", 0.1609, 0.8411, 0.9977], ["Ga", 0.9996, 0.9994, 0.0066], ["Ga", 0.1553, 0.3191, 0.9967], ["Ga", 0.3342, 0.6685, 0.0083], ["Ga", 0.3433, 0.1703, 0.9968], ["Ga", 0.4949, 0.5069, 0.9974], ["Ga", 0.6784, 0.8358, 0.9985], ["Ga", 0.4892, 0.9877, 0.9984], ["Ga", 0.6653, 0.3329, 0.0073], ["Ga", 0.8233, 0.6555, 0.9981], ["Ga", 0.8267, 0.1728, 0.9982], ["N", 0.169, 0.6767, 0.0133], ["N", 0.3308, 0.0002, 0.0124], ["N", 0.1728, 0.1642, 0.0127], ["N", 0.3217, 0.4923, 0.0127], ["N", 0.5083, 0.8319, 0.0137], ["N", 0.5011, 0.3425, 0.0128], ["N", 0.6642, 0.6653, 0.0128], ["N", 0.8356, 0.0092, 0.0132], ["N", 0.6546, 0.1591, 0.0136], ["N", 0.8388, 0.4976, 0.0133], ["N", 0.9884, 0.8256, 0.0134], ["N", 0.9982, 0.3323, 0.0124], ["Ga", 0.1648, 0.6683, 0.0531], ["Ga", 0.3329, 0.0003, 0.0517], ["Ga", 0.1696, 0.1683, 0.0526], ["Ga", 0.3317, 0.4963, 0.0527], ["Ga", 0.5036, 0.8356, 0.0533], ["Ga", 0.498, 0.3345, 0.0527], ["Ga", 0.6663, 0.6664, 0.0519], ["Ga", 0.8322, 0.0014, 0.0529], ["Ga", 0.6651, 0.1638, 0.0531], ["Ga", 0.836, 0.5017, 0.053], ["Ga", 0.9985, 0.8306, 0.0529], ["Ga", 0.0001, 0.3331, 0.0517], ["N", 0.0, 0.5, 0.0657], ["N", 0.1667, 0.8333, 0.0657], ["N", 0.0, 0.0, 0.0657], ["N", 0.1667, 0.3333, 0.0657], ["N", 0.3333, 0.6667, 0.0657], ["N", 0.3333, 0.1667, 0.0657], ["N", 0.5, 0.5, 0.0657], ["N", 0.6667, 0.8333, 0.0657], ["N", 0.5, 0.0, 0.0657], ["N", 0.6667, 0.3333, 0.0657], ["N", 0.8333, 0.6667, 0.0657], ["N", 0.8333, 0.1667, 0.0657], ["Ga", 0.0, 0.5, 0.1055], ["Ga", 0.1667, 0.8333, 0.1055], ["Ga", 0.0, 0.0, 0.1055], ["Ga", 0.1667, 0.3333, 0.1055], ["Ga", 0.3333, 0.6667, 0.1055], ["Ga", 0.3333, 0.1667, 0.1055], ["Ga", 0.5, 0.5, 0.1055], ["Ga", 0.6667, 0.8333, 0.1055], ["Ga", 0.5, 0.0, 0.1055], ["Ga", 0.6667, 0.3333, 0.1055], ["Ga", 0.8333, 0.6667, 0.1055], ["Ga", 0.8333, 0.1667, 0.1055], ["N", 0.1667, 0.6667, 0.1185], ["N", 0.3333, 1.0, 0.1185], ["N", 0.1667, 0.1667, 0.1185], ["N", 0.3333, 0.5, 0.1185], ["N", 0.5, 0.8333, 0.1185], ["N", 0.5, 0.3333, 0.1185], ["N", 0.6667, 0.6667, 0.1185], ["N", 0.8333, 1.0, 0.1185], ["N", 0.6667, 0.1667, 0.1185], ["N", 0.8333, 0.5, 0.1185], ["N", 0.0, 0.8333, 0.1185], ["N", 1.0, 0.3333, 0.1185], ["Ga", 0.1667, 0.6667, 0.1582], ["Ga", 0.3333, 1.0, 0.1582], ["Ga", 0.1667, 0.1667, 0.1582], ["Ga", 0.3333, 0.5, 0.1582], ["Ga", 0.5, 0.8333, 0.1582], ["Ga", 0.5, 0.3333, 0.1582], ["Ga", 0.6667, 0.6667, 0.1582], ["Ga", 0.8333, 1.0, 0.1582], ["Ga", 0.6667, 0.1667, 0.1582], ["Ga", 0.8333, 0.5, 0.1582], ["Ga", 0.0, 0.8333, 0.1582], ["Ga", 1.0, 0.3333, 0.1582], ["N", 0.0, 0.5, 0.1712], ["N", 0.1667, 0.8333, 0.1712], ["N", 0.0, 0.0, 0.1712], ["N", 0.1667, 0.3333, 0.1712], ["N", 0.3333, 0.6667, 0.1712], ["N", 0.3333, 0.1667, 0.1712], ["N", 0.5, 0.5, 0.1712], ["N", 0.6667, 0.8333, 0.1712], ["N", 0.5, 0.0, 0.1712], ["N", 0.6667, 0.3333, 0.1712], ["N", 0.8333, 0.6667, 0.1712], ["N", 0.8333, 0.1667, 0.1712], ["Ga", 0.0, 0.5, 0.2109], ["Ga", 0.1667, 0.8333, 0.2109], ["Ga", 0.0, 0.0, 0.2109], ["Ga", 0.1667, 0.3333, 0.2109], ["Ga", 0.3333, 0.6667, 0.2109], ["Ga", 0.3333, 0.1667, 0.2109], ["Ga", 0.5, 0.5, 0.2109], ["Ga", 0.6667, 0.8333, 0.2109], ["Ga", 0.5, 0.0, 0.2109], ["Ga", 0.6667, 0.3333, 0.2109], ["Ga", 0.8333, 0.6667, 0.2109], ["Ga", 0.8333, 0.1667, 0.2109], ["N", 0.1667, 0.6667, 0.2239], ["N", 0.3333, 1.0, 0.2239], ["N", 0.1667, 0.1667, 0.2239], ["N", 0.3333, 0.5, 0.2239], ["N", 0.5, 0.8333, 0.2239], ["N", 0.5, 0.3333, 0.2239], ["N", 0.6667, 0.6667, 0.2239], ["N", 0.8333, 1.0, 0.2239], ["N", 0.6667, 0.1667, 0.2239], ["N", 0.8333, 0.5, 0.2239], ["N", 0.0, 0.8333, 0.2239], ["N", 1.0, 0.3333, 0.2239], ["H", 0.3333, 1.0, 0.2446], ["H", 0.1667, 0.1667, 0.2446], ["H", 0.3333, 0.5, 0.2446], ["H", 0.5, 0.8333, 0.2446], ["H", 0.6667, 0.6667, 0.2446], ["H", 0.6667, 0.1667, 0.2446], ["H", 0.8333, 0.5, 0.2446], ["H", 0.0, 0.8333, 0.2446], ["H", 1.0, 0.3333, 0.2446], ["O", 0.852, 0.0966, 0.9089], ["Sm", 0.1161, 0.0023, 0.6302], ["O", 0.1468, 0.801, 0.7693], ["Sr", 0.3329, 0.333, 0.9296], ["O", 0.3457, 0.1629, 0.6104], ["O", 0.2765, 0.275, 0.7724], ["O", 0.5622, 0.9092, 0.8526], ["Sm", 0.3222, 0.6823, 0.6879], ["O", 0.5088, 0.4919, 0.6079], ["Sr", 0.3272, 0.9952, 0.9317], ["O", 0.5321, 0.0247, 0.607], ["O", 0.6036, 0.4637, 0.6604], ["O", 0.8806, 0.44, 0.656], ["O", 0.6012, 0.7739, 0.6035], ["Sm", 0.3776, 0.3451, 0.6413], ["O", 0.9006, 0.5547, 0.8005], ["O", 0.2431, 0.7572, 0.8373], ["O", 0.7867, 0.5949, 0.9631], ["Sr", 0.1066, 0.2462, 0.8757], ["Sr", 0.0751, 0.8635, 0.8782], ["O", 0.1925, 0.7682, 0.9085], ["O", 0.865, 0.4556, 0.9121], ["O", 0.8474, 0.8528, 0.793], ["Sm", 0.6365, 0.0129, 0.6891], ["O", 0.7891, 0.7262, 0.7085], ["O", 0.3603, 0.9082, 0.7001], ["Sm", 0.6505, 0.9827, 0.9367], ["O", 0.1992, 0.3386, 0.6119], ["Sr", 0.3571, 0.826, 0.7481], ["Sr", 0.6517, 0.3195, 0.9374], ["O", 0.742, 0.8643, 0.9632], ["O", 0.565, 0.9313, 0.7796], ["Sr", 0.9998, 0.5079, 0.7612], ["O", 0.4028, 0.2005, 0.9618], ["O", 0.8829, 0.7254, 0.8451], ["O", 0.5547, 0.6665, 0.8243], ["Sr", 0.712, 0.6779, 0.6325], ["Sr", 0.8697, 0.347, 0.8235], ["Sm", 0.5654, 0.5727, 0.6971], ["O", 0.5491, 0.3782, 0.8082], ["O", 0.8291, 0.2259, 0.6056], ["Sr", 0.6891, 0.8003, 0.7526], ["Sr", 0.9374, 0.9829, 0.6965], ["Sm", 0.7267, 0.1382, 0.76], ["O", 0.5677, 0.0976, 0.9117], ["O", 0.1853, 0.013, 0.8137], ["O", 0.8989, 0.153, 0.8452], ["O", 0.4761, 0.6908, 0.7211], ["Sm", 0.6591, 0.6637, 0.932], ["Sr", 0.0517, 0.1541, 0.8055], ["O", 0.1579, 0.5999, 0.7222], ["Sr", 0.6708, 0.3004, 0.6286], ["Sm", 0.0168, 0.6444, 0.6338], ["O", 0.762, 0.0256, 0.7273], ["Sm", 0.5447, 0.3415, 0.76], ["O", 0.5323, 0.8414, 0.6602], ["Sr", 0.9866, 0.0036, 0.9355], ["O", 0.1216, 0.8655, 0.9629], ["O", 0.2508, 0.1381, 0.6655], ["Sr", 0.769, 0.8852, 0.8378], ["O", 0.5743, 0.5576, 0.7674], ["O", 0.4524, 0.9177, 0.964], ["Sm", 0.3882, 0.4575, 0.8058], ["O", 0.2262, 0.7018, 0.6505], ["Sr", 0.3467, 0.7172, 0.8796], ["O", 0.4672, 0.5409, 0.9624], ["Sr", 0.7311, 0.3931, 0.6937], ["O", 0.9227, 0.2642, 0.7824], ["O", 0.9378, 0.9813, 0.6069], ["O", 0.783, 0.1898, 0.9634], ["Sr", 0.313, 0.6361, 0.9425], ["O", 0.364, 0.5156, 0.6671], ["Sm", 0.4409, 0.7891, 0.8136], ["O", 0.5285, 0.7642, 0.9173], ["O", 0.4205, 0.1005, 0.7508], ["O", 0.1657, 0.8534, 0.6075], ["O", 0.0039, 0.8234, 0.6593], ["O", 0.6758, 0.2763, 0.8538], ["Sr", 0.3603, 0.6259, 0.6226], ["O", 0.4861, 0.3613, 0.7164], ["Sm", 0.365, 0.1215, 0.7024], ["Sr", 0.9822, 0.3329, 0.9317], ["O", 0.1403, 0.0034, 0.7217], ["O", 0.5704, 0.166, 0.6736], ["O", 0.8874, 0.7699, 0.9123], ["Sr", 0.7227, 0.9922, 0.6248], ["O", 0.1759, 0.0921, 0.9024], ["Sr", 0.3016, 0.4746, 0.7438], ["O", 0.2157, 0.4559, 0.9072], ["O", 0.2524, 0.3003, 0.8369], ["O", 0.5752, 0.4565, 0.9112], ["O", 0.1228, 0.2592, 0.9617], ["O", 0.307, 0.5943, 0.7851], ["Sr", 0.405, 0.1906, 0.8374], ["O", 0.0847, 0.5268, 0.6049], ["O", 0.8426, 0.0937, 0.6671], ["O", 0.8377, 0.6136, 0.6049], ["Sm", 0.0816, 0.7752, 0.8133], ["Sr", 0.0575, 0.7681, 0.706], ["Sm", 0.7354, 0.6191, 0.8049], ["O", 0.7429, 0.3413, 0.744], ["Sm", 0.6982, 0.1097, 0.874], ["O", 0.0635, 0.5359, 0.9633], ["Sr", 0.3748, 0.9515, 0.6428], ["Sm", 0.209, 0.0349, 0.7656], ["Sr", 0.7451, 0.5027, 0.8761], ["Sr", 0.0048, 0.3223, 0.6401], ["Sm", 0.9898, 0.6593, 0.935]]}, "definitions": "The barrier for holes is the channel's valence edge less the insulator's, and that for electrons is the insulator's conduction edge less the channel's. By our own rule, the glass's valence edge passes over one filled level for every 20 anions, which in oxides usually puts it 0.2 to 0.7 eV under the highest, and with nitrogen can put it further. Its conduction edge passes over up to as many empty levels that are spread over fewer than ten atoms.", "run_times": ["r²SCAN and HSE06 on the channel's crystal in our DFT code (4 atoms): 11 s on 16 vCPUs (Intel Xeon).", "melt, quench and vibrations of the glass with PET-MAD, 6 runs (99 atoms): 731 to 2,179 s each on 4 vCPUs (AMD EPYC, Intel Xeon).", "r²SCAN relaxation of the glass in our DFT code, 6 runs (99 atoms): 181 to 901 s each on 16 vCPUs (Intel Xeon).", "levels of the glass in our DFT code, once with HSE06 and twice with dielectric-dependent PBE0, 6 runs (99 atoms): 535 to 1,713 s each on 16 vCPUs (Intel Xeon).", "melt and quench of the insulator on the channel with PET-MAD, 10 runs (276 atoms): 466 to 3,354 s each on 16 vCPUs (AMD EPYC, Intel Xeon).", "r²SCAN relaxation of the stack in our DFT code, 10 runs (366 atoms): 627 to 1,033 s each on 16 vCPUs (Intel Xeon)."]}